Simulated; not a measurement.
{"formula": "Cu2Mo(NH3)4(CN)8", "space_group": "Fdd2", "property": "effective masses", "method": {"name": "r²SCAN+rVV10 without spin–orbit coupling or phonons, as the bare bands' conductivity masses, averaged over each edge's carriers at 300 K", "program": "The DFT code and BoltzTraP2 26.3.1"}, "notes": ["A carrier's mass is the harmonic mean over directions.", "The distance to the next band is the least at one k-point, among the states within 0.1 eV of the edge.", "A density-of-states mass is that of one band with both spins which would hold as many carriers.", "The moments are held in their order, which a real crystal may have lost at 300 K. Another order, even of nearly the same energy, can halve or double a heavy mass.", "Values are capped at 50 mₑ. A heavier mass is only rough, and the interpolation's noise can make it far too light.", "The remaining notes are on the crystal's structure and ground state.", "Without a U, the gap in r²SCAN+rVV10 of a compound with moments on an open d shell can be several times too narrow.", "r²SCAN+rVV10 can choose the wrong magnetic order, or give one to a crystal that really has none."], "caution": "Some of these results are doubtful; see the notes after them.", "values": {"electron_mass_mₑ": "over 50", "electron_masses_by_direction_mₑ": {"along a": "over 50", "along c": "over 50", "along b": "over 50"}, "electron_density_of_states_mass_mₑ": 11, "effective_density_of_conduction_states_at_300_K_per_cm3": 9.5e+20, "conduction_bottom_at": "Γ", "distance_to_the_next_conduction_band_of_its_spin_eV": 0.0, "distance_to_the_conduction_bottom_of_the_other_spin_eV": 1.47, "hole_mass_mₑ": 9.8, "hole_masses_by_direction_mₑ": {"along a": 8.5, "along b": 8.5, "along c": 14}, "hole_density_of_states_mass_mₑ": 5.6, "effective_density_of_valence_states_at_300_K_per_cm3": 3.4e+20, "valence_top_at": "Γ", "distance_to_the_next_valence_band_of_its_spin_eV": 0.0, "distance_to_the_valence_top_of_the_other_spin_eV": 0.05}, "structure": {"cell": {"a": 16.156, "b": 22.655, "c": 8.967}, "sites": [["Cu", "16b", 0.0656, 0.2079, -0.0015], ["Mo", "8a", 0, 0, 0.2179], ["C", "16b", 0.0143, 0.4414, 0.907], ["C", "16b", 0.0298, 0.0861, 0.1404], ["C", "16b", 0.0773, 0.4848, 0.5282], ["C", "16b", 0.1259, 0.0049, 0.2853], ["N", "16b", 0.018, 0.1737, 0.8094], ["N", "16b", 0.0247, 0.4112, 0.0105], ["N", "16b", 0.0511, 0.1306, 0.0891], ["N", "16b", 0.0549, 0.2588, 0.5696], ["N", "16b", 0.0938, 0.285, 0.8984], ["N", "16b", 0.1165, 0.4807, 0.4204], ["H", "16b", -0.0191, 0.2026, 0.7541], ["H", "16b", 0.0164, 0.3627, 0.3332], ["H", "16b", 0.0632, 0.1617, 0.7365], ["H", "16b", 0.07, 0.2885, 0.7936], ["H", "16b", 0.0708, 0.3195, 0.959], ["H", "16b", 0.094, 0.0411, 0.6376]], "relaxed_in": "r²SCAN+rVV10", "starting_structure": "a measured one from the Crystallography Open Database"}, "ground_state": {"method": "r²SCAN+rVV10", "program": "dft", "energy_above_hull_meV_per_atom": 269, "magnetic_order": "ferromagnetic", "kind_of_order_is_decided_in_this_method": false}, "notes_on_the_results": {"notes": ["Electrons, whose edge lies at Γ: 59 mₑ along a, 63 along c and 98 along b, with a harmonic mean of 70. Their density-of-states mass, that of one band with both spins which would hold as many carriers as all their valleys do, is 11.3 mₑ. At the edge's own wavevector, the next band of its spin lies 0.04 eV higher. Among the states within 0.1 eV of the edge, that vertical distance falls to zero. The other spin's edge lies about 1.47 eV higher.", "The gap of these bands, 1.23 eV, is well under HSE06's, 2.97, but HSE06 can overstate the gaps of such compounds, so either may be the nearer.", "The remaining notes are on the crystal's structure and ground state.", "The magnetic order is undecided, since the lowest states are too close to rank with confidence.", "The gap depends on the order: in r²SCAN+rVV10 and on the same k-points, another state, with opposed spins and no net moment, has a gap that is 0.06 eV wider."], "on_the_method": {"known_error": "We have no test on magnets or on bands as narrow as its electrons' and holes', whose masses depend strongly on the functional, and whose real carriers often hop as small polarons."}}, "run_times": {"this_property": ["r²SCAN+rVV10 single point with band energies, 6 runs (70 atoms, 75 k-points, spin-polarised): from 64 s (bands at 1 k-point) to 9.3 min (bands at 320 k-points) on 16 vCPUs (AMD EPYC), summing to 24 min.", "BoltzTraP2, band interpolation and Boltzmann transport (70 atoms, 8 bands, 100 irreducible k-points): 3 s on 4 vCPUs (AMD EPYC).", "Together these used 6.4 vCPU-hours."]}}